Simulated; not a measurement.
{"film": "amorphous In–Ga–Zn oxide (In:Ga:Zn = 1:3:6)", "defect": "one added H", "series": "Added H atoms in amorphous In–Ga–Zn oxide (In:Ga:Zn = 1:3:6), from site to site", "method": "Plane-wave PAW DFT in our DFT code, at the one k-point (¼, ¼, ¼) and at the film's own fixed lattice. r²SCAN found the structures, with the middle of a smooth cutoff at 330 eV in the searches and then at 540 eV. HSE06, DD-PBE0 and HISS are single points at those structures, at 510 eV. DD-PBE0 has 1/ε∞ = 0.288 of exact exchange, by the film's calculated ε∞, and HISS is a double range-separated hybrid. An even number of electrons was relaxed without spin, and then tested for a lower magnetic state in r²SCAN, but in the hybrids only at saddles with a narrow gap. \"HSE06, relaxed\" is no single point, but has each structure converged again in HSE06. At each charge DFT relaxed starting structures about the site, and for a full shell that stayed there a learned potential proposed more. The lowest form at the site was taken, which needn't be the lowest in the cell. Where hops were searched, it then settled, step by step, into any lower minimum that it reaches with its electrons kept, either over less than 0.2 eV or, if that minimum is no hop away, by a way no higher than its lowest hop. Values are for the settled form unless they say otherwise. H was searched throughout one sphere, of radius 3.5 Å about an O, so its forms lie at different places. At +1 it's a hydroxyl. At −1 it was searched as H⁻ on metal, and separately as a hydroxyl beside two electrons that metals trap within 4.2 Å of the H, and a level takes the lower of those in each method unless it says otherwise. That second search mostly began by drawing two metals together as the O between them made way. It had no learned potential, hops or settling, so how fast its form arises is unknown, and charge 0 wasn't started from it. A formation energy has the Fermi level at the conduction edge, counts O from ½O₂ and H from ½H₂ at rest, and has Kumagai and Oba's correction for a charge's images. A level (q/q′) is the Fermi level at which those charges tie. Levels are counted from the same method's conduction edge in the perfect cell, with its atoms at rest, so a negative one is in the gap and a positive one in the band. That edge is at Γ, from a 2×2×2 mesh. Electrons that spread over more than a quarter of the atoms are the band's, and give no value. Atoms' shares and charges, lengths and harmonic wavenumbers are r²SCAN's. A free energy adds the ideal gas and three modes for each atom that comes or goes, and no other change in the film's vibrations or edges. To see whether the glass itself had relaxed, each full shell's form was undone, with any missing O put back in the best of up to 25 holes. A form one hop away wasn't, and may include such a gain. It's the end of one of the lowest few hops, and others may end lower. In, Ga and Zn count as bonded to O within 2.65, 2.35 and 2.5 Å, and to H within 2.45, 2.2 and 2.25. A bond to O is broken or made if it passes that by 0.15 Å on both sides. Coordinates are in Å from the O, the vacant site, the H or the middle of two H.", "film's_making": "The film is modelled by 8 cubic, periodic and stoichiometric cells of 154 atoms, with no surface and no hydrogen of their own. A learned potential cooled each from a melt, at 10 K/ps from 1,900 to 700 K, at no pressure. r²SCAN relaxed the cells to zero pressure, though a cube keeps a shear stress of about 1 GPa, and aged them: it put a vacancy (neutral, and +2) or a proton at each O, or a hydride beside each metal atom, relaxed, undid that and relaxed again, and kept any form that was over 0.04 eV lower with no O–O or metal–metal bond. A wider search can still find lower ones. A sputtered or ALD film isn't made so, and its structure may differ.", "known_errors": "At 34 sites r²SCAN's search was repeated with twice the effort and another seed. Of their 60 forms, 49 kept their energy within 0.05 eV. Seven came out lower, by up to 0.4 eV (about 30% of r²SCAN's gap), and four higher, by up to 0.75. Forms in five compositions were relaxed again in cells eight times as large, in r²SCAN at the lower cutoff and with no new search. Some bare vacancies then gave their electrons to the band, and fell by 0.4 to 1.5 eV (30% of r²SCAN's gap or more), so the small cell can hold forms that a film wouldn't. They were all three neutral ones whose filled level lay within 0.3 eV of the conduction edge, three of 13 from there to 0.7, and seven of nine at +1 within 0.6, but none of 13 deeper forms. With electrons kept at the defect, 39 levels moved by 0.05 eV (root mean square; 4% of that gap), and 81 formation energies by 0.06, but 20 others, in which more than five atoms move over 0.5 Å, by 0.18 (15%). At the same structures, 16 r²SCAN levels differed in VASP by 0.04 eV, and 40 formation energies by 0.07 (root mean squares; 3 and 5% of the gap). From each method's conduction edge, 29 levels lay on average 0.57 eV higher in r²SCAN than in the RPA with G₀W₀'s edge, and 0.40 higher in HSE06 (19 and 14% of G₀W₀'s gap). DD-PBE0's and HISS's differed from the RPA's by 2 and 5% of it (root mean squares), though their gaps are 17% wider. Those tests were made before the hydroxyl was searched at −1. With about twice the starts its energy stayed within 0.05 eV at 17 of 24 sites, fell at six, by up to 0.3 eV (about 25% of r²SCAN's gap), and rose at one, by 0.4. A site then also starts from the whole cell's other minima, which lowered about one in eight, by a median of 0.3 eV and up to 1.2. Others may be missed by as much. In cells eight times as large, 20 forms with two electrons trapped beside one H were relaxed again too. Five of the nine whose filled level lay over r²SCAN's conduction edge or within 0.3 eV of it gave them to the band, but none of 11 deeper ones. With their electrons kept, their levels moved by 0.05 eV (root mean square; 3% of r²SCAN's gap). With the hydroxyl, 13 r²SCAN levels differed in VASP by 0.02 eV (2% of the gap), and 11 lay on average 0.57 eV over the RPA's, HSE06's 0.36 over, DD-PBE0's 0.04 under and HISS's 0.06 over (19, 12, 1 and 2% of G₀W₀'s gap). The correction for images puts its whole charge at the H, which by a model of two point charges lowers its level by about 0.02 eV.", "lab_check": "We found no measured thermodynamic level or formation energy of this defect in an amorphous film, so those and their trends with composition are unchecked. r²SCAN and HSE06 make H a shallow donor in crystalline ZnO, In₂O₃ and β-Ga₂O₃, as H or muonium is observed to be, while DD-PBE0 and HISS put its (+1/−1) level 0.3 eV under β-Ga₂O₃'s conduction edge. In dense amorphous InGaZnO₄ each method makes the lowest H⁺ stabler than the lowest H⁻ up to the conduction edge, in all eight cells, and in HSE06 no neutral atom was stable at any of 58 sites, as measured carriers and muons imply. A hydroxyl beside two trapped electrons, which was searched after that check, is stabler than the cell's lowest H⁺ at the edge in one of them in DD-PBE0 and HISS, and in none in r²SCAN or HSE06. With no bar set, H⁻'s filled level there (at the 50 or so sites where it stood out from the valence band) was on average 27% shallower in HSE06 than a measured state that grows with H but may be OH's, and 3 to 6% deeper in HISS and DD-PBE0. Five of hydrogen's harmonic wavenumbers in crystalline ZnO and In₂O₃ were 5.3% from measured ones in r²SCAN (root mean square, with the stretches' anharmonicity taken out), which just misses our bar of 5%. HSE06's gap of amorphous InGaZnO₄ is 21% under measured ones, and DD-PBE0's and HISS's are 8 to 9% over.", "cell": {"atoms": "In7 Ga21 Zn42 O84", "side_Å": 12.43, "film's_density_g/cm³": 5.44}, "site": "cell 6, site 73, an O that was chosen at random, apart from its cell's others", "cell's_gap_eV": {"r²SCAN": 1.45, "HSE06": 2.62, "DD-PBE0": 3.69, "HISS": 3.51, "HSE06, relaxed": 2.67}, "calculated_static_permittivity_in_the_correction": 11.7, "charges": [{"charge": "+1", "starting_structures": "49, of which 20 went to another place or bonding", "hydrogen_is": "a hydroxyl", "hydrogen": [{"nearest_O_Å": 0.977, "next_O_Å": 2.0, "between_those_O_Å": 2.9, "nearest_O's_metals": "Ga at 1.89 Å (4 O), Zn at 2.10 Å (5 O), Zn at 2.21 Å (4 O)", "Bader_charge_e": 0.61}], "from_the_chosen_site_Å": 3.54, "film's_change": {"furthest_move": "Zn by 0.35 Å"}, "atoms_within_3.5_Å_xyz": "H 0.00 0.00 0.00; O 0.97 -0.13 0.08; O -1.79 -0.50 -0.73; Zn 0.80 -0.93 -1.98; Ga 1.46 -1.67 1.06; Ga -2.41 0.37 0.79; Zn 1.94 1.33 1.24; O -1.72 2.05 0.59; O 0.14 0.74 -2.66; O 0.14 -2.58 -1.31; Ga -1.67 -2.33 -1.15; O 1.33 2.85 0.08; O 0.23 -2.53 1.97; O -2.19 -0.71 2.31; In 1.17 2.49 -1.99; Zn -0.28 3.12 1.33; O 2.69 -0.52 2.05; In -2.06 0.28 -2.78", "H's_wavenumbers_cm⁻¹": [3517, 888, 834], "formation_energy_eV": {"r²SCAN": -0.29, "HSE06": -0.03, "DD-PBE0": 0.41, "HISS": 0.33, "HSE06, relaxed": -0.01}, "of_which_the_images'_correction_in_r²SCAN_eV": 0.14, "a_lower_form_one_hop_away": {"hop": "the proton moves to another O", "barrier_in_r²SCAN_eV": 0.52, "formation_energy_eV": {"r²SCAN": -0.8, "HSE06": -0.52, "DD-PBE0": -0.05, "HISS": -0.04, "HSE06, relaxed": -0.49}}}, {"charge": "0", "searched_without": "any start from the hydroxyl beside trapped electrons, which with one electron may be a form too, and the lowest", "starting_structures": "2, of which 2 gave electrons to the conduction band", "no_form": "r²SCAN found none here, and the hybrids weren't tried."}, {"charge": "−1", "searched_as": "H⁻ on metal", "starting_structures": "45, of which 7 went to another place or bonding and 2 gave electrons to the conduction band", "hydrogen_is": "H on metal", "hydrogen": [{"nearest_O_Å": 2.448, "its_metals": "Zn at 1.69 Å (4 O), Ga at 1.74 Å (4 O)", "Bader_charge_e": -0.46}], "from_the_chosen_site_Å": 3.09, "film's_change": {"furthest_move": "In by 0.66 Å", "move_over_0.5_Å": "1 In and 1 Zn", "bonds_broken": "1 In–O", "bonds_made": "1 In–O and 1 Zn–O"}, "atoms_within_3.5_Å_xyz": "H 0.00 0.00 0.00; Zn 0.10 -1.57 -0.61; Ga -1.60 0.59 -0.38; O -1.93 -1.23 -0.87; O -0.87 2.24 0.54; Zn 1.74 -0.45 1.71; O 1.90 -1.80 0.32; O 0.07 0.11 2.66; O -1.25 1.31 -2.09; Zn -0.03 2.66 -1.16; O 1.82 2.10 -1.10; Zn 0.00 2.08 2.28; O 0.52 -1.61 -2.58; O -3.27 1.07 0.20; O -0.23 -3.44 0.05", "H's_wavenumbers_cm⁻¹": [1468, 1254, 556], "highest_filled_Kohn–Sham_level_with_over_8%_on_H,_where_near_or_over_the_valence_edge_eV": {"r²SCAN": -0.9, "HSE06": -1.94, "DD-PBE0": -2.98, "HISS": -2.74, "HSE06, relaxed": -1.98}, "formation_energy_eV": {"r²SCAN": 1.17, "HSE06": 1.03, "DD-PBE0": 0.59, "HISS": 0.72, "HSE06, relaxed": 1.0}, "of_which_the_images'_correction_in_r²SCAN_eV": 0.13, "to_add_for_a_free_energy_eV": {"for its H, against 0.05 bar of H₂": {"100 °C": 0.32}}}, {"charge": "−1", "searched_as": "a hydroxyl beside two trapped electrons", "starting_structures": "88, of which 19 gave electrons to the conduction band, 11 went to another place or bonding and 4 trapped their charge elsewhere in the film", "hydrogen_is": "a hydroxyl", "hydrogen": [{"nearest_O_Å": 0.98, "next_O_Å": 1.89, "between_those_O_Å": 2.84, "nearest_O's_metals": "Ga at 1.92 Å (4 O), Zn at 1.98 Å (4 O)", "Bader_charge_e": 0.61}], "trapped_electrons": {"of_the_highest_filled_level": "Ga with 3 O has 24% (and gains 0.77 e), Zn with 3 O has 19% (and gains 0.40 e)", "closest_of_those_metals": "Ga–Zn at 2.36 Å, against 3.52 in the perfect film"}, "from_the_chosen_site_Å": 0.91, "film's_change": {"furthest_move": "Ga by 1.32 Å", "move_over_0.5_Å": "1 Ga, 2 O and 1 In", "bonds_broken": "1 In–O, 1 Ga–O and 1 Zn–O", "bonds_made": "1 In–O"}, "atoms_within_3.5_Å_xyz": "H 0.00 0.00 0.00; O -0.91 0.36 0.07; O 1.47 -1.12 -0.35; Zn -1.27 0.46 2.01; Ga -2.04 -0.52 -1.21; Ga 2.23 0.38 -1.30; O 0.77 1.06 -2.36; O 2.14 1.67 0.08; Ga 0.55 -2.44 -1.26; O 0.53 0.45 2.73; O -0.82 -1.57 -2.23; Zn 2.21 1.10 1.93; Zn -1.54 2.46 -1.22; O -1.45 -1.42 2.60; Zn 0.52 -1.52 2.98; O -2.48 1.01 -2.08; Zn 0.18 -0.33 -3.46", "H's_wavenumbers_cm⁻¹": [3436, 1071, 782], "trapped_electrons'_Kohn–Sham_level_eV": {"r²SCAN": -0.31, "HSE06": -0.98, "DD-PBE0": -1.94, "HISS": -1.55, "HSE06, relaxed": -1.03}, "formation_energy_eV": {"r²SCAN": 1.25, "HSE06": 1.1, "DD-PBE0": 0.69, "HISS": 0.89, "HSE06, relaxed": 1.07}, "of_which_the_images'_correction_in_r²SCAN_eV": 0.11, "relaxed_at_+1,_in_r²SCAN_at_the_lower_cutoff": {"over_the_form_given_at_+1_eV": 0.8, "film's_furthest_atom_from_its_first_place_Å": 0.6}}], "level_(+1/−1)_from_the_conduction_edge_eV": {"r²SCAN": 0.73, "HSE06": 0.53, "DD-PBE0": 0.09, "HISS": 0.19, "HSE06, relaxed": 0.5}, "that_level_with_each_form_at_−1_eV": {"searched as H⁻ on metal": {"r²SCAN": 0.73, "HSE06": 0.53, "DD-PBE0": 0.09, "HISS": 0.19, "HSE06, relaxed": 0.5}, "searched as a hydroxyl beside two trapped electrons": {"r²SCAN": 0.77, "HSE06": 0.57, "DD-PBE0": 0.14, "HISS": 0.28, "HSE06, relaxed": 0.54}}, "that_level_with_the_lower_forms_one_hop_away_eV": {"r²SCAN": 0.99, "HSE06": 0.77, "DD-PBE0": 0.32, "HISS": 0.38, "HSE06, relaxed": 0.74}, "stable_charge_at_the_conduction_edge,_before_any_hop": {"r²SCAN": "+1", "HSE06": "+1", "DD-PBE0": "+1", "HISS": "+1", "HSE06, relaxed": "+1"}, "those_methods_agree_on_it": true, "notes": ["At charge +1, it settled outside the places or the bonding that were searched, and the values are for where it went."], "note_on_the_runs": "A run of rough relaxations has up to four, with the time of all and the steps of the longest.", "run_times": ["rough r²SCAN relaxations of a search, in our DFT code, 33 runs (154 to 155 atoms): 48 to 528 s each on 8 vCPUs (AMD EPYC, Intel Xeon).", "relaxations with a learned potential, and not DFT, 2 runs (155 atoms): 5 s each on one shared H100.", "r²SCAN relaxation and single point, in our DFT code, 5 runs (154 to 155 atoms): 144 to 229 s each on 8 vCPUs (AMD EPYC).", "single points in HSE06, DD-PBE0, HISS, with the search for lower states, in our DFT code, 3 runs (154 to 155 atoms): 34 to 62 s each on one H200.", "HSE06 relaxation and single point, in our DFT code, 3 runs (154 to 155 atoms): 19 to 23 s each on one H200.", "r²SCAN force constants by finite differences, in our DFT code, 3 runs (155 atoms): 291 to 404 s each on 8 vCPUs (AMD EPYC, Intel Xeon).", "the molecule H₂ in each method, in our DFT code (2 atoms): 46 s on one H200.", "rough r²SCAN relaxations of a search, in our DFT code, 25 runs (154 to 155 atoms): 152 to 1,719 s each on 4 vCPUs (AMD EPYC, Intel Xeon).", "single points in HSE06, DD-PBE0, HISS, with the search for lower states, in our DFT code (155 atoms): 41 s on one H100.", "HSE06 relaxation and single point, in our DFT code (155 atoms): 24 s on one H100.", "single points in r²SCAN, HSE06, DD-PBE0, HISS, with the search for lower states, in our DFT code (154 atoms): 112 s on one H200.", "single points in HSE06, with the search for lower states, in our DFT code (154 atoms): 38 s on one H200."]}